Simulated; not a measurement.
{"formula": "NbMnRh14", "space_group": "P4/mmm", "property": "relaxed structure and formation energy", "method": {"name": "r²SCAN", "program": "dft", "known_error": "On magnetic metals in our tests, it missed measured formation enthalpies by 0.08 eV per atom and volumes by 2% on average. Its competing phases and elements may have used any of our builds. Put on one zero, their energies agreed within 0.13 meV per atom in nine of ten, but about one magnetic run in fifty ended in another state."}, "notes": ["A learned potential took the relaxation's first steps, and DFT finished it. No distortion of lower symmetry was looked for, except any that an order of spins or orbitals brings, so the crystal may be unstable against one.", "The hull is built from a list of measured and predicted phases of these elements, in the same method. Most of those were relaxed by a learned potential and then loosely by DFT, which in a few left the potential's cell as it was.", "In our tests the cohesive energies of 22 transition metals missed by 0.4 eV per atom on average, and a compound carries its elements' errors in proportion.", "The states at the Fermi level are averaged over about 0.1 eV.", "A label such as Rh1 counts that element's sites, in the structure's order.", "The formation energy is relative to bcc Nb, antiferromagnetic δ-Mn (lower in r²SCAN than its usual form) and fcc Rh.", "Our list of phases has no other structure of this formula, so none was compared.", "r²SCAN can give a metal moments that are too large, or that the real one lacks, and can choose the wrong order."], "structure": {"cell": {"a": 5.398, "c": 7.66}, "sites": [["Nb", "1a", 0, 0, 0], ["Mn", "1c", 0.5, 0.5, 0], ["Rh", "1b", 0, 0, 0.5], ["Rh", "1d", 0.5, 0.5, 0.5], ["Rh", "2e", 0, 0.5, 0.5], ["Rh", "2f", 0, 0.5, 0], ["Rh", "8r", 0.2499, 0.2499, 0.2512]], "relaxed_in": "r²SCAN", "before_relaxation": {"source": "a calculated one from the Alexandria database", "space_group": "P4/mmm", "cell": {"a": 5.446, "c": 7.736}, "sites": [["Nb", "1a", 0, 0, 0], ["Mn", "1c", 0.5, 0.5, 0], ["Rh", "1b", 0, 0, 0.5], ["Rh", "1d", 0.5, 0.5, 0.5], ["Rh", "2e", 0, 0.5, 0.5], ["Rh", "2f", 0, 0.5, 0], ["Rh", "8r", 0.2511, 0.2511, 0.2501]]}}, "values": {"formation_energy_eV_per_atom": -0.176, "energy_above_hull_meV_per_atom": 34, "cohesive_energy_eV_per_atom": 5.54, "band_gap_eV": 0.0, "states_at_fermi_level_per_eV_per_atom": 1.22, "unenhanced_sommerfeld_coefficient_mJ_per_K2_per_mol_of_atoms": 2.87, "density_g_per_cm3": 11.82, "volume_Å3_per_atom": 13.95, "magnetic_order": "antiferromagnetic", "kind_of_order_is_decided_in_this_method": true, "net_moment_μB_per_formula_unit": 0.0, "dimensions_of_bonding": 3, "is_polar": false, "nearest_neighbours_Å": {"Mn–Rh": 2.7, "Nb–Rh": 2.7, "Rh–Rh": 2.7}, "neighbours": {"Nb": "12 Rh (4 at 2.70 and 8 at 2.71 Å) [cuboctahedron]", "Mn": "12 Rh (4 at 2.70 and 8 at 2.71 Å) [cuboctahedron]", "Rh1, Rh2 and Rh3": "12 Rh at 2.70 Å [cuboctahedron]", "Rh4": "2 Nb at 2.70 Å, 2 Mn at 2.70 Å and 8 Rh at 2.71 Å [cuboctahedron]", "Rh5": "10 Rh (8 at 2.70 and 2 at 2.71 Å), 1 Nb at 2.71 Å and 1 Mn at 2.71 Å [cuboctahedron]"}, "shortest_distances_of_other_pairs_Å": {"Nb–Mn": 3.82}, "lowest_mixture_of_other_formulas": [{"formula": "MnRh7", "space_group": "Fm-3m", "share_of_atoms": 0.5, "formation_energy_eV_per_atom": -0.129, "structure_is_by_analogy": true}, {"formula": "NbRh3", "space_group": "P6_3/mmc", "share_of_atoms": 0.25, "formation_energy_eV_per_atom": -0.582, "structure_is_from": "the Materials Project"}, {"formula": "Rh", "share_of_atoms": 0.25}], "energy_above_that_mixture_meV_per_atom": 34}, "run_times": {"relaxation_and_ground_state": ["The learned potential PET-OMat, first guess at the structure, which DFT may not use (16 atoms): 11 s on 4 vCPUs (AMD EPYC).", "r²SCAN single point, 2 runs (16 atoms, spin-polarised): 54 s (36 k-points) and 1.8 min (192 k-points, light settings) on 4 vCPUs (Intel Xeon).", "r²SCAN relaxation, 2 runs (spin-polarised, 4 steps): 18 s (16 atoms, 245 k-points) and 4.3 min (32 atoms, 600 k-points) on 16 vCPUs (Intel Xeon).", "r²SCAN single point, 2 runs (16 atoms, spin-polarised, light settings): 40 s (192 k-points) and 40 s (200 k-points) on 4 vCPUs (Intel Xeon).", "r²SCAN single point, 11 runs (spin-polarised): from 15 s (16 atoms, 250 k-points, light settings) to 5.7 min (32 atoms, 600 k-points) on 16 vCPUs (Intel Xeon), summing to 13 min.", "r²SCAN single point with band energies (32 atoms, 600 k-points, bands at 69 k-points, spin-polarised): 4.0 min on 16 vCPUs (Intel Xeon).", "Together these used 5.9 vCPU-hours."]}}